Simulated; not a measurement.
{"formula": "Cu2GaAlO4", "space_group": "P-3m1", "property": "Seebeck coefficient against doping and temperature", "of": {"carriers": "electrons"}, "method": {"name": "Boltzmann equation at a constant relaxation time, on HSE06's bands with spin–orbit coupling, as our own script fitted them to its levels and r²SCAN's", "program": "The DFT code and BoltzTraP2 26.3.1", "known_error": "In our only tests with gaps over 1 eV in r²SCAN, on three oxides and TiCoSb, whose gaps reach 2.2 eV, it fell short of all 14 measured coefficients, typically by a third. Our checks add no k-points between the lines that a note describes, so a value can occasionally be off by several times what they show, above all where many bands cross near an edge, as in a supercell."}, "notes": ["Each mass is that of one parabolic band with as many electrons and the same conductivity or Seebeck coefficient.", "The values without an axis are for grains of all orientations side by side.", "While one sign of carrier conducts, the coefficient depends on how the relaxation time changes with energy, and not on its length. The second set of values has scattering in proportion to the density of states, which in doped crystals missed measurements by more, nearly always falling short, and sometimes had the wrong sign.", "The highest power factor is sought among the dopings of 10¹⁷ to 10²¹ per cm³ that give the coefficient the carriers' own sign, and leave the Fermi level within 0.5 eV of the gap.", "Doping only moves the Fermi level in the static crystal's bands, which is crude at 10²¹ per cm³. Phonon drag and polarons are left out, and whether the crystal can be so doped or so heated isn't calculated.", "The remaining notes are on the crystal's structure and ground state.", "r²SCAN binds monovalent Cu in oxides too weakly against divalent Cu and the metal, by about 0.1 eV for each Cu atom in our test against measurement. So it makes Cu₂O unstable against CuO and Cu, though the real one is stable.", "r²SCAN puts Cu's and Ag's filled d levels too high, so such a compound's gap is typically 0.8 to 1.5 eV too narrow, and can close."], "caution": "Some of these results are doubtful; see the notes after them.", "structure": {"cell": {"a": 2.905, "c": 11.375}, "sites": [["Cu", "2d", "1/3", "2/3", 0.2534], ["Ga", "1a", 0, 0, 0], ["Al", "1b", 0, 0, 0.5], ["O", "2d", "1/3", "2/3", 0.0905], ["O", "2d", "1/3", "2/3", 0.4167]], "relaxed_in": "r²SCAN", "starting_structure": "a calculated one from the Open Quantum Materials Database"}, "values": {"net_doping_per_cm3": [1e+18, 1e+19, 1e+20, 1e+21], "seebeck_coefficient_microvolt_per_K": {"300 K": [-418, -227, -76, null], "600 K": [-509, -313, -135, null], "900 K": [-561, -364, -177, null]}, "seebeck_coefficient_with_scattering_by_density_of_states_microvolt_per_K": {"300 K": [-372, -184, -49, null], "600 K": [-459, -264, -94, null], "900 K": [-509, -313, -129, null]}, "seebeck_coefficient_by_axis_microvolt_per_K": {"a": {"300 K": [-418, -226, -77, null], "600 K": [-510, -314, -138, null], "900 K": [-565, -368, -182, null]}, "c": {"300 K": [-419, -227, -76, null], "600 K": [-508, -312, -132, null], "900 K": [-556, -359, -170, null]}}, "conductivity_over_relaxation_time_1e18_per_ohm_m_s": {"300 K": [0.05, 0.49, 4.7, null], "600 K": [0.048, 0.47, 4.5, null], "900 K": [0.045, 0.45, 4.3, null]}, "conductivity_over_relaxation_time_by_axis_1e18_per_ohm_m_s": {"a": {"300 K": [0.044, 0.43, 4.1, null], "600 K": [0.042, 0.41, 4.0, null], "900 K": [0.04, 0.4, 3.8, null]}, "c": {"300 K": [0.062, 0.62, 5.9, null], "600 K": [0.06, 0.59, 5.7, null], "900 K": [0.056, 0.55, 5.2, null]}}, "fermi_level_above_the_conduction_band_bottom_eV": {"300 K": [-0.06, 0.01, 0.13, null], "600 K": [-0.18, -0.05, 0.11, null], "900 K": [-0.32, -0.13, 0.08, null]}, "conductivity_mass_in_electron_masses": {"300 K": [0.57, 0.57, 0.6, null], "600 K": [0.59, 0.59, 0.62, null], "900 K": [0.62, 0.63, 0.65, null]}, "seebeck_mass_in_electron_masses": {"300 K": [0.56, 0.56, 0.57, null], "600 K": [0.56, 0.57, 0.57, null], "900 K": [0.56, 0.56, 0.56, null]}, "highest_power_factor_over_relaxation_time_1e10_W_per_m_K2_s": {"300 K": 3.1, "600 K": 8.3, "900 K": 14}, "doping_at_that_power_factor_per_cm3": {"300 K": 4e+19, "600 K": 9e+19, "900 K": 1e+20}, "seebeck_coefficient_at_that_power_factor_microvolt_per_K": {"300 K": -130, "600 K": -140, "900 K": -150}, "gap_of_these_bands_eV": 2.88}, "ground_state": {"method": "r²SCAN", "program": "dft", "energy_above_hull_meV_per_atom": 10, "magnetic_order": "none"}, "notes_on_the_results": {"notes": ["The bands are r²SCAN's, corrected by a fit to HSE06's own levels at 50 k-points. Near the edges the fit misses a point that is left out of it by about 2 meV, on average.", "The bands have a gap of 2.88 eV, against a gap of 1.71 eV in r²SCAN with spin–orbit coupling.", "Within 0.3 eV of their bottom, the conduction bands have minima at Γ (one valley).", "The sums count the calculated bands' states within 1.2 eV of the band edges, with BoltzTraP2's limit on the Fermi function's argument (fd._FD_XMAX) set to 60. For the second set, our script finds the mean squared velocity at each energy in bins of 0.005 meV, on up to eight randomly shifted k-meshes.", "BoltzTraP2 interpolated the bands from 574 k-points that symmetry leaves distinct, and misses further points near the edges by about 1 meV. The crystal's lattice planes lie up to 11.4 Å apart, so each k-point near a band edge was put on a line of 16 across the zone, at right angles to those planes. As a check, the sums were repeated with lines of half as many, and with a Fourier series that is smoother from one line to the next, each time with other random shifts. That changes the given tables of Seebeck coefficients and conductivities by 1% or less, with a coefficient's size taken as at least 86 μV/K and at most 500.", "A null Seebeck coefficient at one doping is where the Fermi level would lie over 0.5 eV beyond the gap, which wasn't calculated."]}, "run_times": {"this_property": ["r²SCAN+SOC single point with band energies, 5 runs (8 atoms, 128 k-points): from 10 s (bands at 100 k-points) to 14 s (bands at 161 k-points) on 16 vCPUs, summing to 58 s.", "r²SCAN+SOC single point with band energies, 2 runs (8 atoms, 128 k-points): 13 s (bands at 14 k-points) and 15 s (bands at 32 k-points) on 4 vCPUs (AMD EPYC).", "Gaussian-process model of a hybrid's correction to the bands, 3 runs: 1 s each on 4 vCPUs (AMD EPYC), summing to 3 s.", "HSE06+SOC single point with band energies, 2 runs (8 atoms, 72 k-points, light settings): 46 s (bands at 16 k-points) and 48 s (bands at 20 k-points) on 16 vCPUs (AMD EPYC).", "BoltzTraP2, band interpolation and Boltzmann transport, 3 runs (8 atoms, 4 bands): from 13 s (306 irreducible k-points) to 20 s (574 irreducible k-points) on 4 vCPUs (AMD EPYC), summing to 48 s.", "BoltzTraP2, band interpolation and search for valleys (8 atoms, 4 bands, 258 irreducible k-points): 3 s on 4 vCPUs (AMD EPYC).", "Together these used 46 vCPU-minutes."]}}